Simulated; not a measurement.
{"formula": "Sc4HfZr", "space_group": "C2/c", "property": "Bader charges", "method": {"name": "r²SCAN, with Bader's analysis of the density", "program": "our DFT code", "known_error": "In our tests on over 100 crystals, our DFT code's and VASP's mean charges of an element differed by 0.01 e in the median, and by about 0.3 e at most, in perchlorates, where our DFT code's match a calculation with all the electrons."}, "notes": ["Sites are numbered by element in the order of the structure's list, and are given only where an element's atoms differ by 0.05 e or more.", "A Bader charge is not an oxidation state: in a salt it's usually smaller, and in an alloy it also counts how the atoms share the space.", "Our own script averages the atoms' charges, and gives any maximum of the density on a bond between two like atoms of a non-metal or metalloid to those atoms.", "Electrons between the atoms, as in an electride, count as an atom's unless the density has a maximum there.", "The values leave out spin–orbit coupling.", "The remaining notes are on the crystal's structure and ground state.", "r²SCAN can give a metal moments that are too large, or that the real one lacks, and can choose the wrong order."], "structure": {"cell": {"a": 6.443, "b": 17.833, "c": 5.993, "beta": 122.55}, "sites": [["Sc", "8f", 0.2503, 0.0524, 0.2499], ["Sc", "8f", 0.2495, 0.3741, 0.2477], ["Hf", "4e", 0, 0.7214, 0.25], ["Zr", "4e", 0, 0.2204, 0.25]], "relaxed_in": "r²SCAN", "starting_structure": "a calculated one from the Alexandria database"}, "values": {"mean_charges_e": {"Sc": 0.57, "Hf": -1.56, "Zr": -0.7}, "charges_of_unlike_sites_e": {"Sc1": 0.81, "Sc2": 0.32}, "mean_basin_volumes_Å3": {"Sc": 20.1, "Hf": 35.0, "Zr": 29.6}}, "ground_state": {"method": "r²SCAN", "program": "our DFT code", "energy_above_hull_meV_per_atom": 32, "magnetic_order": "ferromagnetic"}, "run_times": {"this_property": ["Our DFT code, r²SCAN single point with Bader charges (12 atoms, 360 k-points, spin-polarised): 1.8 min on 16 vCPUs (AMD EPYC)."]}}